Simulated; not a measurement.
{"formula": "LaBi3", "space_group": "Cmcm", "property": "optical response and colour of a metal", "method": {"name": "r²SCAN+rVV10", "program": "dft", "known_error": "In our tests on 21 metals, its reflectance near 633 nm missed the measured one by 4 percentage points in the median, but by 19 to 28 in copper, TiN and AuAl₂, and in an earlier test by 38 in VN."}, "notes": ["The spectrum is that of independent particles, without local fields or spin–orbit coupling. The free electrons' damping isn't calculated, but taken as 0.1 eV. The transitions between bands are smeared by 0.1 eV, and their lifetimes, which would smooth peaks and dips, are left out.", "A reflectance is a flat surface's at normal incidence, and the colour is that of its mirror reflection in daylight. They and ε are means over polarisations. The film is free-standing and has that mean ε, and the sunlight is AM1.5G. The sphere is far smaller than the wavelength, and a value for a range is a mean over photon energy.", "r²SCAN+rVV10 misplaces the f levels of La, so the transitions from or to them are unreliable.", "The lowest plasmon is taken as the first energy at which ε₁ rises through zero with an ε₂ under 2, or under 5 if that zero is sharp. The strongest peak of energy loss can lie far higher. Over 8 eV ε₁ often grazes zero, so the plasmon can be many eV wide, and another zero could have counted. Its energy hasn't been tested against measurement."], "caution": "The crystal's structure or ground state is in some doubt; see the notes after the results.", "values": {"unscreened_plasma_energy_of_free_electrons_eV": 5.56, "least_unscreened_plasma_energy_over_polarisations_eV": 4.14, "polarisation_of_plasmon_and_onset": "along c", "lowest_plasmon_eV": 13.44, "interband_onset_eV": null, "reflectance_percent": {"450 nm": 57, "550 nm": 61, "633 nm": 67, "650 nm": 69}, "permittivity_at_633_nm": {"ε1": -11, "ε2": 15}, "interband_ε2": {"0.5 eV": 97, "0.75 eV": 54, "1 eV": 40, "1.25 eV": 30, "1.5 eV": 22, "2 eV": 15, "3 eV": 12, "5 eV": 6.1}, "plasmonic_quality_−ε1/ε2_at_633_nm": 0.74, "colour_CIELAB": {"L*": 83, "a*": 3, "b*": 5, "C*": 6}, "sunlight_absorbed_by_an_opaque_piece_percent": 29, "daylight_through_a_10_nm_film_percent": 28, "width_of_hyperbolic_range_eV": 0.0, "absorption_of_a_small_sphere_in_water_um2_per_um3": {"400 to 700 nm": 18, "700 to 1350 nm": 3.4}, "mean_interband_ε2_from_800_to_2500_nm": 43}, "structure": {"cell": {"a": 4.668, "b": 23.738, "c": 4.679}, "sites": [["La", "4c", 0, 0.0726, 0.25], ["Bi", "4c", 0, 0.4462, 0.25], ["Bi", "4c", 0, 0.6822, 0.25], ["Bi", "4c", 0, 0.8177, 0.25]], "relaxed_in": "r²SCAN+rVV10", "starting_structure": "a calculated one from the Alexandria database"}, "ground_state": {"method": "r²SCAN+rVV10", "program": "dft", "energy_above_hull_meV_per_atom": 75, "magnetic_order": "none"}, "notes_on_the_results": {"notes": ["The free electrons' plasma energy is 5.56 eV (5.8 along a, 4.1 along b and 6.5 along c). The plasmon is given for light polarised along c, where the crystal conducts best. With the transitions between bands, the lowest plasmon lies at 13.44 eV, where that polarisation's ε₁ rises through zero and ε₂, with the free electrons' part, is 0.63.", "For light polarised along c, the ε₂ of the transitions between bands is already over 1 at 0.3 eV, the lowest energy that is looked at, so no onset is given. A clear window, in which it stays under 1 just above the plasmon, is looked for only where the plasmon lies under 5 eV.", "At 633 nm, depending on the polarisation, it reflects 64% along a, 66% along b and 73% along c, a contrast of 9 points.", "The absorption of a small sphere of it in water has no strong, clear peak between 0.5 and 5 eV, but rises to 87 μm² per μm³ by 5 eV. The sphere's plasmon needs ε₁ near −3.5 and a small ε₂.", "The remaining notes are on the crystal's structure and ground state.", "Another structure of this formula, one from the Materials Project in space group Pm-3m, lies 47 meV per atom below the crystal."]}, "run_times": {"this_property": ["r²SCAN+rVV10 single point with independent-particle optics (8 atoms, 270 k-points, 135-point k-mesh for the optics, 154 bands, k·p interpolation between the k-points): 3.0 min on 4 vCPUs (Intel Xeon)."]}}